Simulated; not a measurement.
{"formula": "BaAg2HfS4", "space_group": "I222", "property": "Pockels effect", "method": {"name": "r²SCAN perturbation theory for χ⁽²⁾, the Raman tensors and the Born charges, and r²SCAN+rVV10 finite displacements for the vibrations at Γ, in a clamped cell at 0 K and at low optical frequency", "program": "The DFT code, with our own scripts for combining those by Veithen, Gonze and Ghosez's formula", "known_error": "In our tests on three crystals whose gaps in r²SCAN are under 1.5 eV, CdSe's r was 0.9 times the measured one, GaAs's 1.4 times, and CuCl's had the wrong sign."}, "notes": ["r is in Voigt's notation, with x, y and z along a, b and c. Symmetry gives the entries that aren't listed, and all change sign in the inverted crystal.", "Each largest value is over all polarisations of the light and directions of the field. The field's sense, which isn't given, is the one that makes r positive, and its parts' signs follow that.", "A field E changes the refractive index n by −n³rE/2.", "The values leave out spin–orbit coupling.", "The remaining notes are on the crystal's structure and ground state.", "r²SCAN+rVV10 puts Cu's and Ag's filled d levels too high, so such a compound's gap is typically 0.6 to 1.1 eV too narrow, and can close."], "structure": {"cell": {"a": 6.613, "b": 7.233, "c": 8.242}, "sites": [["Ag", "4i", 0, 0, 0.3249], ["Ba", "2b", 0.5, 0, 0], ["Hf", "2d", 0, 0.5, 0], ["S", "8k", 0.1981, 0.3025, 0.8292]], "relaxed_in": "r²SCAN+rVV10", "starting_structure": "a calculated one from the Alexandria database"}, "values": {"largest_r_pm_per_V": 4.94, "largest_n3r_pm_per_V": 74.5, "largest_n3r_over_the_permittivity_along_the_field_pm_per_V": 5.94, "of_the_largest_r": {"light_polarised": "at θ = 47° from z and φ = 24° from x", "field": "at θ = 73° from z and φ = 71° from x", "electrons_part_pm_per_V": 1.12, "ions_part_pm_per_V": 3.83, "clamped_permittivity_along_the_field": 13.7, "vibrations_that_give_most": [{"frequency_cm-1": 55, "part_pm_per_V": 1.79, "kinetic_energy": "78% on Ag and 14% on Hf"}, {"frequency_cm-1": 70, "part_pm_per_V": 0.73, "kinetic_energy": "64% on Ba, 15% on S and 12% on Ag"}, {"frequency_cm-1": 275, "part_pm_per_V": 0.47, "kinetic_energy": "73% on S and 22% on Ag"}]}, "of_the_largest_n3r_over_the_permittivity": {"light_polarised": "at θ = 55° from z and φ = 44° from x", "field": "at θ = 54° from z and φ = 38° from x", "refractive_index": 2.475, "r_pm_per_V": 4.63, "electrons_part_pm_per_V": 1.19, "ions_part_pm_per_V": 3.44, "clamped_permittivity_along_the_field": 11.8, "vibrations_that_give_most": [{"frequency_cm-1": 57, "part_pm_per_V": 0.95, "kinetic_energy": "39% on Ag, 34% on Ba, 14% on Hf and 13% on S"}, {"frequency_cm-1": 55, "part_pm_per_V": 0.74, "kinetic_energy": "78% on Ag and 14% on Hf"}]}, "r_pm_per_V": {"r52": -4.92, "r41": -3.74, "r63": -3.58}, "electrons_parts_pm_per_V": {"r52": -1.05, "r41": -1.07, "r63": -0.99}, "ions_parts_pm_per_V": {"r52": -3.87, "r41": -2.67, "r63": -2.59}, "refractive_indices_for_light_polarised": {"along a": 2.514, "along b": 2.489, "along c": 2.421}}, "ground_state": {"method": "r²SCAN+rVV10", "program": "dft", "energy_above_hull_meV_per_atom": 72, "magnetic_order": "none"}, "notes_on_the_results": {"notes": ["The electrons' response keeps r²SCAN's own gap, which is about 1.3 eV on its k-mesh, though a mesh can miss the band edges. The cell is clamped, as above its acoustic resonances, so the part that a piezoelectric strain adds is left out.", "The product n³r is largest for about the same light and field as r."]}, "run_times": {"this_property": ["r²SCAN DFPT Raman tensors and χ⁽²⁾ with their ground state (8 atoms, 4×4×4 k-mesh, 6×6×6 k-mesh for the density and further k-points of its own for the field's response): 2.8 min on 16 vCPUs (Intel Xeon).", "r²SCAN+rVV10 finite-difference Γ-point phonons with their ground state (8 atoms, 96 k-points): 65 s on 16 vCPUs (Intel Xeon).", "r²SCAN DFPT permittivity and Born charges with their ground state (8 atoms, 96 k-points, further k-points of its own for the field's response): 30 s on 16 vCPUs (Intel Xeon).", "Together these used 71 vCPU-minutes."]}}